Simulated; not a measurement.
{"formula": "LaAu2Sn", "space_group": "P6_3/mmc", "property": "electric field gradients and quadrupole couplings", "method": {"name": "r²SCAN", "program": "dft", "known_error": "These runs use's own PAW data, which differ from the ground state's."}, "notes": ["The gradients are for atoms at rest. Vzz is the tensor's principal value of largest size. A coupling is the size of eQVzz/h, for the isotope's tabulated quadrupole moment Q (Stone, IAEA, INDC(NDS)-0833, 2021).", "Spin–orbit coupling is left out, which can move the gradients at and beside Au and Sn. In our tests it moved some heavy elements' by next to nothing, and Bi's in Bi₂Se₃ by over half."], "caution": "Some of these results are doubtful; see the notes after them.", "structure": {"cell": {"a": 4.76, "c": 9.847}, "sites": [["La", "2c", "1/3", "2/3", 0.25], ["Au", "4f", "1/3", "2/3", 0.5975], ["Sn", "2a", 0, 0, 0]], "relaxed_in": "r²SCAN", "starting_structure": "a calculated one from the Open Quantum Materials Database"}, "values": {"sites": {"La": {"Vzz_1e21_V_per_m2": 0.64, "asymmetry": 0.0, "isotope": "139La", "quadrupole_coupling_size_MHz": 3.18, "highest_NQR_line_MHz": 0.681}, "Au": {"Vzz_1e21_V_per_m2": -0.76, "asymmetry": 0.0, "Vzz_axis": "along c (towards a neighbouring Au)", "isotope": "197Au", "quadrupole_coupling_size_MHz": 10.0, "highest_NQR_line_MHz": 5.01}, "Sn": {"Vzz_1e21_V_per_m2": -9.19, "asymmetry": 0.0}}}, "ground_state": {"method": "r²SCAN", "program": "dft", "energy_above_hull_meV_per_atom": 1, "magnetic_order": "none"}, "notes_on_the_results": {"notes": ["At Au, a coarser mesh of k-points changes the gradient by 7%.", "By Löwdin's projections in the DFT code, Au's d orbitals hold 9.63 electrons, and dxy + dx²−y² − (dxz + dyz)/2 − dz² is −0.03, with z along the axis of Vzz. These counts move charge from anions to cations, so they compare only between sites with like neighbours, and to about 0.03 electron. A positive imbalance makes Vzz more positive, but uneven p orbitals, which aren't counted, often outweigh it.", "The gradient at Au is less sure than the known error says. Those of linear gold(I) were 11 to 38% too small, and those of square-planar gold(III) up to 1.9 mm/s off, most of all where the measured one is near zero.", "At La and Sn, a coarser mesh of k-points may change the gradient by up to a quarter, or by 0.04 × 10²¹ V/m² where it is small."]}, "run_times": {"this_property": ["r²SCAN single point with electric field gradients (8 atoms, 2,601 k-points): 2.1 min on 4 vCPUs (Intel Xeon).", "r²SCAN single point with electric field gradients on a coarser k-mesh as a check (8 atoms, 1,372 k-points): 90 s on 4 vCPUs (Intel Xeon).", "r²SCAN single point (8 atoms, 605 k-points): 21 s on 4 vCPUs (AMD EPYC).", "Together these used 16 vCPU-minutes."]}}